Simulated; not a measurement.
{"formula": "ZrCrB2", "space_group": "Amm2", "property": "relaxed structure and formation energy", "method": {"name": "r²SCAN", "program": "dft", "known_error": "On alloys and other crystals with few anions or none in our tests, it missed measured formation enthalpies by 0.05 eV per atom and volumes by 1.5% on average. Its competing phases and elements may have used any of our builds. Put on one zero, their energies agreed within 0.13 meV per atom in nine of ten, but about one magnetic run in fifty ended in another state."}, "notes": ["The hull is built from a list of measured and predicted phases of these elements, in the same method. Most of those were relaxed by a learned potential and then loosely by DFT, which in a few left the potential's cell as it was.", "In our tests the cohesive energies of 22 transition metals missed by 0.4 eV per atom on average, and a compound carries its elements' errors in proportion.", "The states at the Fermi level are averaged over about 0.1 eV.", "A label such as B1 counts that element's sites, in the structure's order.", "Our list of phases has no other structure of this formula, so none was compared.", "r²SCAN puts the magnetic metals Cr, Fe and Co too low in energy beside many of their compounds, so one that has been made can seem unstable, most of all where that element is among its competing phases. In our tests, the formation energies of CoSb, Co₂P, Zr₂Co, HfCo₂, FeGe, FeSi and Cr₃Si lay about 0.1 to 0.2 eV per atom above measured ones, but those of Pt's alloys with Cr or Fe (CrPt₃, FePt, FePt₃ and Fe₃Pt) lay about as far below."], "values": {"formation_energy_eV_per_atom": -0.522, "energy_above_hull_meV_per_atom": 276, "cohesive_energy_eV_per_atom": 5.91, "band_gap_eV": 0.0, "states_at_fermi_level_per_eV_per_atom": 0.09, "unenhanced_sommerfeld_coefficient_mJ_per_K2_per_mol_of_atoms": 0.2, "density_g_per_cm3": 6.31, "volume_Å3_per_atom": 10.84, "magnetic_order": "none", "dimensions_of_bonding": 3, "is_polar": true, "nearest_neighbours_Å": {"B–B": 1.76, "Cr–B": 2.14, "Zr–B": 2.45}, "neighbours": {"Zr": "7 B (4 at 2.45, 2 at 2.50 and 1 at 2.53 Å), 6 Cr (4 at 2.93 and 2 at 2.97 Å) and 4 Zr (2 at 3.08 and 2 at 3.15 Å)", "Cr": "6 B (2 at 2.14 and 4 at 2.28 Å) and 6 Zr (4 at 2.93 and 2 at 2.97 Å) [1 more B at 3.01 Å]", "B1": "2 B at 1.76 Å (122° apart), 4 Cr at 2.28 Å and 3 Zr (2 at 2.50 and 1 at 2.53 Å)", "B2": "2 B at 1.76 Å (122° apart), 2 Cr at 2.14 Å and 4 Zr at 2.45 Å"}, "shortest_distances_of_other_pairs_Å": {"Cr–Cr": 3.08}, "lowest_mixture_of_other_formulas": [{"formula": "ZrB2", "space_group": "P6/mmm", "share_of_atoms": 0.75, "formation_energy_eV_per_atom": -1.063, "structure_is_from": "the Materials Project"}, {"formula": "Cr", "share_of_atoms": 0.25}], "energy_above_that_mixture_meV_per_atom": 276}, "structure": {"cell": {"a": 3.081, "b": 3.148, "c": 8.94}, "sites": [["Zr", "2a", 0, 0, 0], ["Cr", "2b", 0.5, 0, 0.284], ["B", "2a", 0, 0, 0.717], ["B", "2b", 0.5, 0, 0.621]], "relaxed_in": "r²SCAN", "before_relaxation": {"source": "a guess, made by putting other elements into a known structure and scaling its cell", "space_group": "Amm2", "cell": {"a": 3.11, "b": 3.206, "c": 8.519}, "sites": [["Zr", "2a", 0, 0, 0], ["Cr", "2b", 0.5, 0, 0.2933], ["B", "2a", 0, 0, 0.7074], ["B", "2b", 0.5, 0, 0.5886]]}}, "notes_on_the_results": {"notes": ["DFT reaches this structure both by itself and after a learned potential has taken the relaxation's first steps. No distortion of lower symmetry was looked for, except any that an order of spins or orbitals brings, so the crystal may be unstable against one.", "The formation energy is relative to ω-Zr (lower in r²SCAN than its usual form), antiferromagnetic bcc Cr and α-rhombohedral B.", "No lower state came from starting with parallel or opposed spins.", "It has no gap, as the valence and conduction bands overlap, by at least 0.34 eV."]}, "run_times": {"relaxation_and_ground_state": ["The learned potential PET-OMat, first guess at the structure, which DFT may not use (4 atoms): 11 s on 4 vCPUs (AMD EPYC).", "r²SCAN single point, 18 runs: from 5 s (4 atoms, 756 k-points, light settings) to 35 s (8 atoms, 384 k-points, spin-polarised, light settings) on 4 vCPUs (AMD EPYC), summing to 4.6 min.", "r²SCAN single point, 2 runs (16 atoms, 192 k-points, spin-polarised, light settings): 17 to 19 s each on 16 vCPUs (AMD EPYC).", "r²SCAN relaxation, 2 runs (4 atoms, 6 steps): 10 s (420 k-points) and 15 s (864 k-points) on 4 vCPUs (AMD EPYC).", "r²SCAN relaxation, 5 runs: from 14 s (4 atoms, 768 k-points, spin-polarised, 8 steps) to 31 s (8 atoms, 384 k-points, spin-polarised, 9 steps) on 16 vCPUs (AMD EPYC), summing to 1.7 min.", "r²SCAN single point with band energies, 3 runs (4 atoms, 972 k-points): from 7 s (bands at 7 k-points) to 16 s (bands at 704 k-points) on 4 vCPUs (AMD EPYC), summing to 31 s.", "r²SCAN single point with band energies (4 atoms, 972 k-points, bands at 2,525 k-points): 11 s on 16 vCPUs (AMD EPYC).", "Together these used 63 vCPU-minutes."]}}